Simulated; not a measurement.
{"material": "Hf0.5Zr0.5O2, as a (001) film at +1% biaxial strain", "wanted": "its permittivity, stiffness and piezoelectric constants", "series": ["Hf0.5Zr0.5O2, in a cell of 32 formula units, as a (001) film: the strain changes", "Fluorite oxides, in a cell of 32 formula units, as a (001) film at +1% strain: the host changes", "Hf0.5Zr0.5O2, in a cell of 32 formula units, as a film at +1% strain: the film's plane changes"], "method": "Plane-wave PAW DFT in our DFT code, at 0 K, in a neutral periodic cell of 32 formula units, Hf16Zr16O64, with a smooth cutoff centred at 570 eV (510 in HSE06). Structures were searched with the learned potential PET-MAD, and relaxed on the forces of r²SCAN+rVV10. The cations are in one fixed quasi-random arrangement. The film is a bulk cell with no surfaces, whose plane is held at this strain from the same composition's stress-free polar phase (positive is tensile). It can stretch and shear out of that plane. The other phases are clamped to that plane, each in the lowest of the orientations that fit it best. One that wasn't found may last in an orientation that fits less well. Values in r²SCAN, PBEsol and LDA are each relaxed again in that functional, on its own lattice. Gaps are between the last filled and the first empty level on four k-points that include Γ, after a search for lower electronic states, and HSE06's are on the r²SCAN+rVV10 structures. Optical permittivities and Born charges are by perturbation theory, on k-points that our DFT code refines. The ions' harmonic response, the stiffness and the Berry phases are by finite differences on the k-point (¼, ¼, ¼).", "definitions": "Permittivities are relative and at fixed strain, stiffnesses are at fixed field, and piezoelectric constants are the proper ones. All are those of one domain, with no part from moving walls, hopping defects or a change of phase. Axes 1, 2 and 3 are x, y and z, which lie along or near each cell's a, b and c. In the polar phase a is the long axis, and c points along the polarisation as counted from the fluorite structure. The tetragonal phase has a cell like the fluorite's, and its fourfold axis is that of its largest shift, which is usually a. d33f is along the normal of the film, with the plane across it clamped. A mean is a third of the trace. Stiffnesses are the slopes of the stress in the strained state, and C13 is that of σ3. The effective polar frequency is that at which one vibration with all the Born charges' strength would give the ions' part of the permittivity. The shifts are means along axis 3, for a field or a strain along it, and linearity is tested only there. Coordinations are Hoppe's effective ones.", "known_errors": ["Mean errors of r²SCAN+rVV10 against measurements at room temperature, with marks that were set beforehand: monoclinic and polar fluorites' static permittivity, 17% on 4 values (mark 25%); bulk yttria-stabilised zirconia's static permittivity, 21% on 4 values (mark 20%) and 44% on 1 change with doping, which misses; doped tetragonal and cubic films' static permittivity, 41% on 6 values (mark 25%), which misses; yttria-stabilised zirconia's optical permittivity, 9% on 1 value (mark 10%).", "For HfO2 and its alloys alone, the sizes were off by these amounts: static permittivity −31 to +145% (8 values).", "For ZrO2 and its alloys alone, the sizes were off by these amounts: static permittivity −11 to +27% (6 values); optical permittivity +9% (1 value).", "Laboratories differ by up to about half on these permittivities. Stiffnesses, piezoelectric constants, strained films and uncompensated vacancies weren't checked against measurements.", "Against denser k-meshes, in one or two doped cells, the semilocal permittivities, stiffnesses and e33 moved by 0.2% at most, and the shears' e by under 2%, but the one k-point splits tetragonal HfO2's two equal principal values by up to 6%.", "In 16 polar cells VASP, along our DFT code's patterns of shifts, differed on average by 2.9% in the ions' part of ε33, 3.7% in e33 and 0.6% in C33.", "In 3 doped hafnias, the standard deviation between two or three quasi-random arrangements was 0 to 2% in the monoclinic phase's mean static permittivity, 1 to 5% in the polar one's, 18 to 39% in the tetragonal one's and 7 to 43% in e33.", "In 5 doped zirconias, the standard deviation between two or three quasi-random arrangements was 0 to 1% in the monoclinic phase's mean static permittivity, 1 to 10% in the polar one's, 2 to 7% in the tetragonal one's and 3 to 32% in e33."], "doubts": ["Some of these results are doubtful; see the notes after them."], "phases": {"polar orthorhombic (Pca2₁)": {"mean_static_permittivity": {"r²SCAN+rVV10": 23.9, "r²SCAN": 24.8, "PBEsol": 25.4, "LDA": 23.7}, "static_permittivity_normal_to_the_film": {"r²SCAN+rVV10": 24.6, "r²SCAN": 25.5, "PBEsol": 25.5, "LDA": 23.7}, "static_permittivity_11_22_33": {"r²SCAN+rVV10": [20.7, 26.5, 24.6], "r²SCAN": [21.1, 27.8, 25.5], "PBEsol": [22.0, 28.6, 25.5], "LDA": [20.9, 26.6, 23.7]}, "mean_optical_permittivity": {"r²SCAN+rVV10": 4.9, "r²SCAN": 4.87, "PBEsol": 5.33, "LDA": 5.33}, "e33_C_per_m2": {"r²SCAN+rVV10": -1.83, "r²SCAN": -1.72, "PBEsol": -1.75, "LDA": -1.89}, "e31_C_per_m2": {"r²SCAN+rVV10": -2.16, "r²SCAN": -2.53, "PBEsol": -2.08, "LDA": -1.65}, "e32_C_per_m2": {"r²SCAN+rVV10": -1.75, "r²SCAN": -1.8, "PBEsol": -1.69, "LDA": -1.59}, "e15_C_per_m2": {"r²SCAN+rVV10": -0.38, "r²SCAN": -0.45, "PBEsol": -0.38, "LDA": -0.29}, "e24_C_per_m2": {"r²SCAN+rVV10": 0.61, "r²SCAN": 0.6, "PBEsol": 0.65, "LDA": 0.67}, "d33f_pm_per_V": {"r²SCAN+rVV10": -4.89, "r²SCAN": -4.56, "PBEsol": -4.87, "LDA": -5.12}, "C11_C22_C33_GPa": {"r²SCAN+rVV10": [344, 394, 374], "r²SCAN": [312, 391, 378], "PBEsol": [333, 378, 360], "LDA": [379, 398, 369]}, "C23_C13_C12_GPa": {"r²SCAN+rVV10": [121, 97, 122], "r²SCAN": [120, 86, 108], "PBEsol": [119, 99, 121], "LDA": [127, 117, 143]}, "C44_C55_C66_GPa": {"r²SCAN+rVV10": [91, 87, 124], "r²SCAN": [89, 79, 117], "PBEsol": [85, 82, 117], "LDA": [90, 92, 129]}, "gap_eV": {"r²SCAN+rVV10": 4.57, "r²SCAN": 4.58, "PBEsol": 4.03, "LDA": 4.04, "HSE06": 5.71}, "lattice_constants_A": {"r²SCAN+rVV10": [5.303, 5.09, 5.033], "r²SCAN": [5.319, 5.101, 5.049], "PBEsol": [5.295, 5.085, 5.024], "LDA": [5.25, 5.047, 4.98]}, "what_explains_them_in_r²SCAN+rVV10": {"volume_per_cation_site_A3": 33.96, "density_g_per_cm3": 8.158, "by_element": {"Hf": {"coordination": 6.7, "bond_A": 2.14, "bader_charge_e": 2.73, "mean_born_charge_e": 5.24, "shift_against_O_pm_per_MV_per_cm": 0.77, "shift_against_O_pm_per_percent_of_strain": -1.23}, "Zr": {"coordination": 6.7, "bond_A": 2.153, "bader_charge_e": 2.69, "mean_born_charge_e": 5.33, "shift_against_O_pm_per_MV_per_cm": 0.83, "shift_against_O_pm_per_percent_of_strain": -1.29}, "O": {"coordination": 3.4, "bond_A": 2.145, "bader_charge_e": -1.36, "mean_born_charge_e": -2.64}}, "mean_stress_in_the_plane_GPa": 4.6, "anions'_mean_polar_shift_A": 0.278, "effective_polar_frequency_per_cm": 299, "ions'_part_of_the_permittivity_33": {"linear": 19.8, "between fields of ±1 MV/cm": 19.8}, "with_the_ions_clamped": {"e33_C_per_m2": 0.62, "C33_GPa": 430}, "ions'_part_of_e33_C_per_m2": {"linear": -2.45, "between strains of ±0.5%": -2.45}}}, "tetragonal (P4₂/nmc)": {"orientation": "It has its fourfold axis in the film's plane.", "mean_static_permittivity": {"r²SCAN+rVV10": 91.9, "r²SCAN": 129.8, "PBEsol": 105.2, "LDA": 70.0}, "static_permittivity_normal_to_the_film": {"r²SCAN+rVV10": 123.5, "r²SCAN": 176.4, "PBEsol": 139.5, "LDA": 90.4}, "static_permittivity's_principal_values": {"r²SCAN+rVV10": [17.2, 122.4, 136.1], "r²SCAN": [17.2, 172.7, 199.5], "PBEsol": [18.3, 138.7, 158.8], "LDA": [18.4, 90.2, 101.3]}, "mean_optical_permittivity": {"r²SCAN+rVV10": 4.89, "r²SCAN": 4.87, "PBEsol": 5.33, "LDA": 5.35}, "gap_eV": {"r²SCAN+rVV10": 4.86, "r²SCAN": 4.87, "PBEsol": 4.28, "LDA": 4.27, "HSE06": 5.98}, "lattice_constants_A": {"r²SCAN+rVV10": [5.303, 5.09, 5.041], "r²SCAN": [5.319, 5.101, 5.054], "PBEsol": [5.295, 5.085, 5.032], "LDA": [5.25, 5.047, 4.988]}, "share_of_Hf_and_Zr_with_eight_bonds_of_those_that_vacancies_allow": {"r²SCAN+rVV10": 1.0, "r²SCAN": 1.0, "PBEsol": 1.0, "LDA": 1.0}, "what_explains_them_in_r²SCAN+rVV10": {"volume_per_cation_site_A3": 34.02, "density_g_per_cm3": 8.145, "by_element": {"Hf": {"coordination": 6.1, "bond_A": 2.13, "bader_charge_e": 2.74, "mean_born_charge_e": 5.29, "shift_against_O_pm_per_MV_per_cm": 5.08}, "Zr": {"coordination": 6.2, "bond_A": 2.144, "bader_charge_e": 2.69, "mean_born_charge_e": 5.36, "shift_against_O_pm_per_MV_per_cm": 4.55}, "O": {"coordination": 3.1, "bond_A": 2.137, "bader_charge_e": -1.36, "mean_born_charge_e": -2.66}}, "mean_stress_in_the_plane_GPa": 4.8, "anions'_mean_tetragonal_shift_along_a_b_c_A": [0.31, 0.0, 0.0], "effective_polar_frequency_per_cm": 140, "ions'_part_of_the_permittivity_33": {"linear": 118.5, "between fields of ±1 MV/cm": 110.8}}}, "monoclinic (P2₁/c)": {"orientation": "It has its long axis (when stress-free) along the film's normal and its twofold axis in the film's plane.", "mean_static_permittivity": {"r²SCAN+rVV10": 19.2, "r²SCAN": 19.7, "PBEsol": 20.1, "LDA": 19.1}, "static_permittivity_normal_to_the_film": {"r²SCAN+rVV10": 15.8, "r²SCAN": 16.2, "PBEsol": 16.4, "LDA": 15.5}, "static_permittivity's_principal_values": {"r²SCAN+rVV10": [15.5, 20.6, 21.5], "r²SCAN": [15.9, 21.3, 21.7], "PBEsol": [16.2, 21.6, 22.6], "LDA": [15.3, 20.3, 21.6]}, "mean_optical_permittivity": {"r²SCAN+rVV10": 4.77, "r²SCAN": 4.73, "PBEsol": 5.16, "LDA": 5.17}, "gap_eV": {"r²SCAN+rVV10": 4.34, "r²SCAN": 4.3, "PBEsol": 3.74, "LDA": 3.76, "HSE06": 5.44}, "lattice_constants_A": {"r²SCAN+rVV10": [5.303, 5.09, 5.22], "r²SCAN": [5.319, 5.101, 5.255], "PBEsol": [5.295, 5.085, 5.231], "LDA": [5.25, 5.047, 5.179]}, "what_explains_them_in_r²SCAN+rVV10": {"angles_deg": [81.0, 90.0, 90.0], "volume_per_cation_site_A3": 34.79, "density_g_per_cm3": 7.964, "by_element": {"Hf": {"coordination": 6.8, "bond_A": 2.136, "bader_charge_e": 2.72, "mean_born_charge_e": 5.18, "shift_against_O_pm_per_MV_per_cm": 0.43}, "Zr": {"coordination": 6.8, "bond_A": 2.148, "bader_charge_e": 2.68, "mean_born_charge_e": 5.25, "shift_against_O_pm_per_MV_per_cm": 0.45}, "O": {"coordination": 3.5, "bond_A": 2.142, "bader_charge_e": -1.35, "mean_born_charge_e": -2.61}}, "mean_stress_in_the_plane_GPa": 3.6, "effective_polar_frequency_per_cm": 338, "ions'_part_of_the_permittivity_33": {"linear": 11.2, "between fields of ±1 MV/cm": 11.2}}}}, "changes": {"from": "Hf0.5Zr0.5O2, as a (001) film at 0% biaxial strain", "the polar phase's static permittivity normal to the film": {"r²SCAN+rVV10": 0.8, "r²SCAN": 0.9, "PBEsol": 0.9, "LDA": 0.7, "methods_agree_on_the_sign": "yes"}, "the polar phase's e33, in C/m²": {"r²SCAN+rVV10": -0.31, "r²SCAN": -0.34, "PBEsol": -0.31, "LDA": -0.28, "methods_agree_on_the_sign": "yes"}, "the polar phase's d33 with its plane clamped, in pm/V": {"r²SCAN+rVV10": -1.01, "r²SCAN": -1.07, "PBEsol": -1.04, "LDA": -0.96, "methods_agree_on_the_sign": "yes"}, "the tetragonal phase's static permittivity normal to the film, with its fourfold axis in the film's plane": {"r²SCAN+rVV10": 32.3, "r²SCAN": 58.6, "PBEsol": 39.4, "LDA": 18.7, "methods_agree_on_the_sign": "yes"}, "the monoclinic phase's static permittivity normal to the film, with its long axis (when stress-free) along the film's normal and its twofold axis in the film's plane": {"r²SCAN+rVV10": 0.4, "r²SCAN": 0.4, "PBEsol": 0.3, "LDA": 0.3, "methods_agree_on_the_sign": "yes"}}, "r²SCAN+rVV10_structure_of_the_polar_phase": {"cell_A": [[10.606, 0.0, 0.0], [0.0, 10.181, 0.0], [-0.008, 0.011, 10.066]], "fractional_positions": {"Hf": "0.9843 0.9916 0.9999; 0.9843 0.9911 0.5002; 0.0164 0.7589 0.2506; 0.9841 0.4915 0.4994; 0.0157 0.2584 0.7495; 0.7340 0.7577 0.5000; 0.7341 0.2584 0.5003; 0.5160 0.7577 0.7496; 0.5156 0.7579 0.2497; 0.4838 0.4917 0.9997; 0.4840 0.4920 0.4999; 0.5158 0.2590 0.7500; 0.2660 0.9910 0.2498; 0.2344 0.7589 0.0005; 0.2344 0.7584 0.4998; 0.2341 0.2578 0.9994", "Zr": "0.0155 0.7580 0.7497; 0.9857 0.4920 0.0006; 0.0159 0.2570 0.2499; 0.7655 0.9927 0.7498; 0.7659 0.9914 0.2510; 0.7344 0.7578 0.0004; 0.7652 0.4919 0.7497; 0.7653 0.4924 0.2507; 0.7349 0.2585 0.0004; 0.4844 0.9919 0.0001; 0.4849 0.9912 0.5006; 0.5148 0.2583 0.2503; 0.2652 0.9920 0.7505; 0.2657 0.4924 0.7499; 0.2654 0.4929 0.2498; 0.2342 0.2575 0.5002", "O": "0.8650 0.8581 0.8753; 0.8851 0.8566 0.6240; 0.8656 0.8551 0.3755; 0.8870 0.8566 0.1253; 0.9338 0.5906 0.8199; 0.8180 0.5906 0.5685; 0.9350 0.5907 0.3198; 0.8169 0.5902 0.0694; 0.8654 0.3563 0.8738; 0.8855 0.3557 0.6241; 0.8643 0.3567 0.3757; 0.8856 0.3568 0.1248; 0.9341 0.0913 0.8207; 0.8171 0.0904 0.5683; 0.9347 0.0891 0.3210; 0.8176 0.0898 0.0700; 0.6138 0.8925 0.8743; 0.6355 0.8911 0.6249; 0.6147 0.8914 0.3752; 0.6349 0.8921 0.1255; 0.6834 0.6601 0.8193; 0.5679 0.6579 0.5708; 0.6837 0.6604 0.3204; 0.5663 0.6582 0.0714; 0.6137 0.3934 0.8751; 0.6350 0.3923 0.6247; 0.6146 0.3931 0.3762; 0.6346 0.3938 0.1247; 0.6828 0.1604 0.8192; 0.5671 0.1594 0.5708; 0.6843 0.1596 0.3213; 0.5674 0.1589 0.0704; 0.3646 0.8554 0.8748; 0.3852 0.8545 0.6247; 0.3644 0.8557 0.3743; 0.3845 0.8558 0.1252; 0.4346 0.5905 0.8201; 0.3176 0.5906 0.5686; 0.4348 0.5908 0.3204; 0.3173 0.5911 0.0686; 0.3651 0.3560 0.8748; 0.3864 0.3567 0.6247; 0.3648 0.3577 0.3749; 0.3853 0.3568 0.1236; 0.4336 0.0911 0.8191; 0.3168 0.0895 0.5693; 0.4334 0.0892 0.3190; 0.3161 0.0906 0.0703; 0.1147 0.8932 0.8761; 0.1352 0.8925 0.6242; 0.1151 0.8937 0.3753; 0.1355 0.8936 0.1254; 0.1840 0.6595 0.8218; 0.0685 0.6580 0.5694; 0.1841 0.6611 0.3200; 0.0677 0.6600 0.0716; 0.1147 0.3918 0.8746; 0.1341 0.3928 0.6246; 0.1140 0.3934 0.3748; 0.1365 0.3919 0.1242; 0.1836 0.1604 0.8196; 0.0664 0.1578 0.5713; 0.1842 0.1585 0.3196; 0.0673 0.1588 0.0685"}}, "notes_on_the_results": {"doubts": ["The methods disagree widely on the tetragonal phase's mean static permittivity: from 70.0 to 129.8."]}, "run_times": ["one phase's search with PET-MAD, and its r²SCAN+rVV10 relaxations in our DFT code, 3 runs (96 atoms): 60 to 85 s each on 4 vCPUs (AMD EPYC).", "one phase's r²SCAN+rVV10 relaxations in our DFT code as a clamped film, with starts and steps from PET-MAD, 3 runs (96 atoms): 70 to 198 s each on 4 vCPUs (AMD EPYC).", "r²SCAN+rVV10 relaxations and responses to fields and strains, for 3 phases, in our DFT code (96 atoms): 4,302 s on 8 vCPUs (AMD EPYC).", "the phases relaxed again in r²SCAN, in our DFT code, with steps from PET-MAD (96 atoms): 347 s on 4 vCPUs (AMD EPYC).", "r²SCAN relaxations and responses to fields and strains, for 3 phases, in our DFT code (96 atoms): 2,406 s on 8 vCPUs (AMD EPYC).", "the phases relaxed again in PBEsol, in our DFT code, with steps from PET-MAD (96 atoms): 177 s on 4 vCPUs (AMD EPYC).", "PBEsol relaxations and responses to fields and strains, for 3 phases, in our DFT code (96 atoms): 2,096 s on 8 vCPUs (AMD EPYC).", "the phases relaxed again in LDA, in our DFT code, with steps from PET-MAD (96 atoms): 234 s on 4 vCPUs (AMD EPYC).", "LDA relaxations and responses to fields and strains, for 3 phases, in our DFT code (96 atoms): 1,579 s on 8 vCPUs (AMD EPYC).", "HSE06 single points in our DFT code, with a search for lower electronic states (96 atoms): 36 s on one H200."]}